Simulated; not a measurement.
{"formula": "ZrS2", "space_group": "R-3m", "property": "orbital make-up of the electronic states", "method": {"name": "r²SCAN+rVV10, with Löwdin's projections of the states", "program": "our DFT code", "known_error": "In our tests on 61 crystals, our DFT code and VASP agreed within 0.05 eV on a centre and 1 point on a share nine times in ten, but another choice of orbitals often changes a share by 10 to 60% of itself, and typically moves a centre by 0.1 eV, or by 0.3 for an early metal's d and 0.7 for a metal's p."}, "notes": ["Our DFT code projects the states on free atoms' orbitals, made orthogonal by Löwdin's method, and our own script averages over energy, so counts and shares are approximate.", "A shell's centre is the mean energy of the middle 80% of its filled states, over all its element's atoms, and its marks are the means around their 10% and 90% points. Its count includes its share of the bonds, so a formally empty shell has one too.", "Energies are from the valence-band top, and states are counted down to −17 eV. A shell may have gaps between its marks, so its centre is a mean and needn't be a level. Weight in a distant band can pull a mark far out, and the centre too.", "The shares of the highest filled and the lowest empty state are means over any states that are degenerate with them. Those within 0.3 eV can differ, since a flatter band nearby can outweigh that state.", "The rest of the states lies in shells that aren't named, such as most elements' outer s, or in no orbital, as between the atoms. Most metals' empty p shells aren't projected on, so their neighbours' counts and shares take in part of that weight."], "caution": "The crystal's structure or ground state is in some doubt; see the notes after the results.", "values": {"filled_shells": {"Zr 4d": {"electrons_per_atom": 2.6, "centre_eV": null, "lower_mark_eV": null, "upper_mark_eV": -1.6}, "S 3p": {"electrons_per_atom": 4.6, "centre_eV": -2.29, "lower_mark_eV": -3.8, "upper_mark_eV": -0.8}}, "shares_within_0.3_eV_of_the_valence_band_top_percent": {"S 3p": 96, "Zr 4d": 2, "the rest": 2}, "shares_within_0.3_eV_of_the_conduction_band_bottom_percent": {"Zr 4d": 74, "S 3p": 19, "the rest": 7}, "shares_of_the_highest_filled_state_percent": {"S 3p": 98, "the rest": 2}, "shares_of_the_lowest_empty_state_percent": {"Zr 4d": 76, "S 3p": 17, "the rest": 7}}, "structure": {"cell": {"a": 3.679, "c": 17.975}, "sites": [["Zr", "3a", 0, 0, 0], ["S", "6c", 0, 0, 0.2532]], "relaxed_in": "r²SCAN+rVV10", "starting_structure": "a calculated one from the Alexandria database"}, "ground_state": {"method": "r²SCAN+rVV10", "program": "our DFT code", "energy_above_hull_meV_per_atom": 8, "magnetic_order": "none"}, "notes_on_the_results": {"notes": ["Part of Zr 4d lies far down, among the s bands, which pull its lower mark down to −10.0 eV, and can pull its centre too, which comes out at −3.39 eV, so neither is given as a value.", "The remaining notes are on the crystal's structure and ground state.", "The crystal lies 8 meV per atom above another structure of this formula, in space group P-3m1.", "At its size, the gap in r²SCAN+rVV10 is typically 20 to 40% too narrow, by our tests, and can be under half the real one."]}, "run_times": {"this_property": ["Our DFT code, r²SCAN+rVV10 single point with density of states (3 atoms, 8×8×8 k-mesh, 18×18×18 k-mesh for the density of states): 17 s on 4 vCPUs (AMD EPYC)."]}}